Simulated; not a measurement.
{"formula": "GeNbTe6", "space_group": "C2/m", "property": "one free layer's structure and bands, and the energy to peel it off the crystal", "method": {"name": "r²SCAN+rVV10", "program": "dft", "known_error": "Layers with moments or a Hubbard U are all but untested against measurement, and in our tests of r²SCAN+rVV10 on others its exfoliation energies lay within the wide scatter of measurements for three crystals and 35% under the one measurement for a fourth, and of gapless layers only graphene has been compared, whose work function it put 0.3 eV too low."}, "notes": ["The layer's values leave out spin–orbit coupling.", "r²SCAN can give a metal moments that the real one lacks, so the layer's may be false, and so may the bands that it has with them.", "The shortest contact between the crystal's layers is Te–Te.", "The layer was relaxed with about 14 Å of vacuum between its images, keeping its symmetry, and wasn't tested for distortions or unstable vibrations. Its cell is converged to about 0.3% by its stress, with any steps made between relaxations in fixed cells.", "The space group and the ground state are the bulk crystal's, as are the sizes of the errors in the later notes, though their warnings about the method hold for the layer too."], "caution": "Some of these results are doubtful; see the notes after them.", "structure": {"free_layer": {"layer_group_in_its_standard_setting": "p2_1/m11", "cell": {"a": 3.861, "b": 18.026, "gamma": 90.0}, "columns": ["element", "x", "y", "height_Å", "moment_within_its_sphere_μB"], "atoms": [["Ge", 0.75, 0.4158, -0.41, 0.0], ["Ge", 0.25, 0.5842, 0.41, 0.0], ["Nb", 0.75, 0.2663, -0.259, 0.22], ["Nb", 0.25, 0.7337, 0.259, 0.22], ["Te", 0.25, 0.2952, -2.318, -0.01], ["Te", 0.75, 0.1525, -2.262, 0.0], ["Te", 0.25, 0.4892, -1.75, 0.0], ["Te", 0.75, 0.6786, -1.695, 0.01], ["Te", 0.25, 0.0414, -1.046, 0.0], ["Te", 0.75, 0.8327, -0.923, 0.0], ["Te", 0.25, 0.1673, 0.923, 0.0], ["Te", 0.75, 0.9586, 1.046, 0.0], ["Te", 0.25, 0.3214, 1.695, 0.01], ["Te", 0.75, 0.5108, 1.75, 0.0], ["Te", 0.25, 0.8475, 2.262, 0.0], ["Te", 0.75, 0.7048, 2.318, -0.01]], "relaxed_in": "r²SCAN+rVV10"}, "bulk_crystal": {"cell": {"a": 14.097, "b": 3.866, "c": 17.942, "beta": 106.97}, "sites": [["Ge", "4i", 0.2191, 0, 0.4082], ["Nb", "4i", 0.2276, 0, 0.2593], ["Te", "4i", 0.0771, 0, 0.1115], ["Te", "4i", 0.1297, 0, 0.651], ["Te", "4i", 0.1885, 0, 0.8222], ["Te", "4i", 0.33, 0, 0.9801], ["Te", "4i", 0.3795, 0, 0.5401], ["Te", "4i", 0.4247, 0, 0.7438]], "relaxed_in": "r²SCAN+rVV10", "starting_structure": "a calculated one from the Open Quantum Materials Database"}}, "values": {"exfoliation_energy_meV_per_Å2": 22.4, "exfoliation_energy_meV_per_atom": 97, "layer_band_gap_eV": 0.0, "layer_states_at_fermi_level_per_eV_per_atom": 0.37, "layer_work_function_eV": 4.39, "layer_magnetic_order": "ferromagnetic", "layer_net_moment_μB_per_formula_unit": 0.35, "layer_thickness_between_outermost_nuclei_Å": 4.64, "layer_strain_when_freed_percent": {"least": -0.1, "greatest": 0.5}, "layer_spacing_in_the_crystal_Å": 6.74, "shortest_contact_between_layers_Å": 3.96}, "ground_state": {"method": "r²SCAN+rVV10", "program": "dft", "energy_above_hull_meV_per_atom": 25, "magnetic_order": "none"}, "notes_on_the_results": {"notes": ["Unlike the crystal, the free layer has moments, from a start with parallel spins, which alone was tried."]}, "run_times": {"this_property": ["r²SCAN+rVV10 single point, 6 runs (16 atoms, 560 k-points): 5 to 6 s each on one H100 GPU, summing to 33 s.", "r²SCAN+rVV10 single point, 3 runs (16 atoms, 56 k-points, cell with vacuum): from 87 s to 4.6 min (spin-polarised) on 4 vCPUs, summing to 8.5 min.", "r²SCAN+rVV10 single point, 9 runs (16 atoms): from 26 s (42 k-points, spin-polarised, cell with vacuum) to 2.3 min (560 k-points) on 16 vCPUs, summing to 14 min.", "r²SCAN+rVV10 relaxation in a fixed cell, 2 runs (16 atoms, 56 k-points, spin-polarised, cell with vacuum): 76 s (5 steps) and 2.5 min (7 steps) on 16 vCPUs.", "r²SCAN+rVV10 relaxation in a fixed cell, 2 runs (16 atoms, 56 k-points, spin-polarised, cell with vacuum, 6 steps): 6 to 7 s each on one H100 GPU.", "r²SCAN+rVV10 single point with band energies (16 atoms, 42 k-points, bands at 92 k-points, spin-polarised, cell with vacuum): 90 s on 16 vCPUs (AMD EPYC).", "Together these used 5.6 vCPU-hours and 46 s of an H100."]}}